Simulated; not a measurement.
{"property": "hyperfine couplings of a paramagnetic defect, as ESR and ENDOR would see them", "host": "hafnon, HfSiO₄", "formula": "HfSiO4", "defect": "B on a site of Si next to N on a site of O", "symbol": "B_Si–N_O", "charge": 3, "spin_S": "1/2", "method": "Every coupling is calculated by DFT, and not measured, in the plane-wave PAW program VASP 6.6.1 (a patched build), with the tensors as in Szász, Hornos, Marsman and Gali (Phys. Rev. B 88, 075202). Each is under its method's name: the screened hybrid HSE06; DD-PBE0, an unscreened hybrid with a share of 1/ε∞ = 0.269 of exact exchange (with ε∞ from r²SCAN in our DFT code); the meta-GGA r²SCAN; or the GGA PBEsol. With less exact exchange a trapped carrier tends to spread further. The cell has 180 sites, on r²SCAN's lattice from our DFT code, with the Γ point alone, a cutoff of 400 eV and the PAW files B, Hf_sv, N, O and Si_GW. The starting structure and the spin came from an earlier search over sites, shapes and spins, in r²SCAN and HSE06 in our DFT code. HSE06 relaxed it at that spin, aiming at forces under 0.05 eV/Å. Each method was then made self-consistent at that one structure and spin, from HSE06's orbitals. The contact term includes VASP's perturbative term for the core's polarisation at B, N and O, which VASP finds with a GGA's potential in every method. It leaves out the frozen core's polarisation at Hf and Si. No quadrupole coupling is given for Hf, as the field gradient there depends too much on the PAW file or on spin–orbit coupling. The calculation is scalar-relativistic, with no spin–orbit coupling, and so has no g shift and no orbital term. It has no vibrations either. Nuclear spins, moments and abundances are from EasySpin's table, after Stone (IAEA INDC(NDS)-0658 and 0650).", "lab_check": "For nuclei other than transition-metal guests' own, the method passed its check against 73 measured couplings of 45 centres: HSE06's median error in a coupling's size was 7%, with 65 within 30%. DD-PBE0's was 7%, r²SCAN's 10% and PBEsol's 19%. HSE06's median error in 16 measured quadrupole couplings' sizes was 8%, and 58 of 71 centres had the point group of their source's model. Signs weren't checked, and many of the measured values were read from abstracts or from others' tables. Another 8 measured centres have no finished calculation.", "known_error": "In tests in HSE06 on a few centres, the largest coupling of the atom with the most spin changed by up to 7% in a cell twice as large (5 centres, in SiC, AlN, Si₃N₄ and HfO₂), by up to 3% with a higher cutoff and finer grids (9 centres), and by under 1% when relaxed further (10). In the first two of those tests, weaker couplings changed by up to 11% and 6%. All of those were at the Γ point. For five more centres in smaller cells of InGaZnO₄, In₂O₃ and ZnO, three of them at a mean-value point, the higher cutoff and finer grids changed none by over 4%. In narrower gaps the spin reaches further, and the errors are larger: for Se⁺ in Si, in PBEsol, 512 sites on a mesh changed the nearest Si's coupling by about 20%, and a weaker one by over a factor of two. Each PAW file was tested on a few small radicals or free ions, against all-electron X2C in PySCF in the same functional, with the coupling's operator by our own code. Each isotope below has VASP's error in a for the worst test with s-like spin, and for the worst with pure p or d spin, whose a comes from polarisation alone, where there was such a test. Those errors are percentages of the all-electron HSE06 value, and a positive one lies on the side away from zero. With p or d spin, much of r²SCAN's and PBEsol's difference from HSE06 in a is this error in the core's treatment, so b and the atoms' spins compare the functionals more fairly. The field gradients weren't tested in that way. Quadrupole couplings of B, Zn, Ga, Ge and In may be somewhat off. Searching 61 defects again, with three times the random moves, found a lower state at 7 of their 183 stable charges (4%).", "definitions": "Couplings are for H = S·A·I, with the state's whole spin S, and include the sign of the isotope's magnetic moment. The isotropic part a is the contact term. The axial part b is half of the dipolar principal value of largest size, so an axial tensor has a + 2b along its axis and a − b across it. At g = 2, 28.0 MHz splits a line by 1 mT. Vzz is the electric field gradient's principal value of largest size, and η is |Vxx − Vyy|/|Vzz|. In the methods other than HSE06, b and Vzz are from the principal values whose axes lie nearest to HSE06's. An atom's spin is the net spin, in electrons, of all the space that is nearer to it than to any other atom, so a vacancy's is shared among its neighbours. The parts by angular momentum are those within its PAW sphere, which misses much of a diffuse orbital and can take in some of a neighbour's. Places are in Å from the defect's middle. They and the axes are in the Cartesian frame of the primitive cell below. A small v is a vacancy.", "structure_in_HSE06": {"in_words": "One B lies between the sites, with 4 O at 1.41 to 1.62 Å. One N lies between the sites, with 1 O at 1.17 Å. A 4-fold site of Si is empty, 1.82 Å from the B and 1.01 Å from the N. A 3-fold site of O is empty, 3.00 Å from the B and 1.26 Å from the N. The two empty sites are 1.62 Å apart. Those two atoms are 2.82 Å apart.", "atoms_as_element_x_y_z_spin": ["B -1.43 1.15 0.30 0.00", "N 0.57 -0.83 0.17 0.71", "O 0.10 -1.32 1.13 0.22", "O -0.54 1.14 1.40 0.01", "O -1.36 0.19 -0.75 0.00", "O -1.41 2.67 -0.19 0.00", "O -2.99 1.07 0.76 0.00", "Hf 3.31 -0.15 -1.19 0.00", "O 1.88 -0.17 -2.94 0.00", "Hf -0.26 -0.14 -2.78 0.00", "O 3.04 -1.35 0.68 0.00", "O 1.03 -3.51 -0.10 0.00", "O -0.18 -2.15 -2.20 0.01", "O 0.01 1.87 -2.31 0.00", "O 3.07 1.04 0.65 0.00", "Si -0.12 3.05 -1.22 0.00", "Si -3.37 -0.21 1.81 0.00", "Hf -0.14 3.18 1.88 0.00", "Hf -3.48 -0.20 -1.26 0.00", "O -2.24 3.25 2.17 0.00", "O -3.56 1.90 -1.58 0.00", "Hf -3.54 3.22 0.30 0.00"]}, "spin_on_all_atoms_by_element": {"HSE06": {"B": 0.0, "Hf": 0.03, "N": 0.71, "O": 0.26, "Si": 0.0}, "DD-PBE0": {"B": 0.0, "Hf": 0.03, "N": 0.71, "O": 0.26, "Si": 0.0}, "r²SCAN": {"B": 0.0, "Hf": 0.03, "N": 0.7, "O": 0.27, "Si": 0.0}, "PBEsol": {"B": 0.0, "Hf": 0.04, "N": 0.67, "O": 0.28, "Si": 0.0}}, "isotopes": {"¹⁴N": {"I": "1", "γ/2π_MHz/T": 3.078, "Q_barn": 0.02044, "natural_abundance_percent": 99.632, "tests_on_radicals": {"with s-like spin": {"all_electron_a_in_HSE06_MHz": 127, "VASP's_error_percent": {"HSE06": 2, "r²SCAN": 13, "PBEsol": 5}}, "with pure p spin": {"all_electron_a_in_HSE06_MHz": 26.2, "VASP's_error_percent": {"HSE06": 6, "r²SCAN": 67, "PBEsol": 22}}, "VASP's_error_in_b_in_HSE06_percent": 3}}, "¹¹B": {"I": "3/2", "γ/2π_MHz/T": 13.663, "Q_barn": 0.04059, "natural_abundance_percent": 80.1, "tests_on_radicals": {"with s-like spin": {"all_electron_a_in_HSE06_MHz": 375, "VASP's_error_percent": {"HSE06": 1, "r²SCAN": 2, "PBEsol": 4}}, "with pure p spin": {"all_electron_a_in_HSE06_MHz": -22.0, "VASP's_error_percent": {"HSE06": 99, "r²SCAN": -81, "PBEsol": 5}}, "VASP's_error_in_b_in_HSE06_percent": 2}}, "¹⁷O": {"I": "5/2", "γ/2π_MHz/T": -5.774, "Q_barn": -0.0256, "natural_abundance_percent": 0.038, "tests_on_radicals": {"with s-like spin": {"all_electron_a_in_HSE06_MHz": -275, "VASP's_error_percent": {"HSE06": 3, "r²SCAN": 15, "PBEsol": 6}}, "with pure p spin": {"all_electron_a_in_HSE06_MHz": -58.8, "VASP's_error_percent": {"HSE06": 5, "r²SCAN": 69, "PBEsol": 19}}, "VASP's_error_in_b_in_HSE06_percent": 2}}, "¹⁷⁷Hf": {"I": "7/2", "γ/2π_MHz/T": 1.728, "Q_barn": 3.37, "natural_abundance_percent": 18.6, "tests_on_radicals": {"with pure d spin": "none", "with s-like spin": {"all_electron_a_in_HSE06_MHz": 511, "VASP's_error_percent": {"HSE06": 10, "r²SCAN": 10, "PBEsol": 12}}, "VASP's_error_in_b_in_HSE06_percent": -7}}, "²⁹Si": {"I": "1/2", "γ/2π_MHz/T": -8.465, "natural_abundance_percent": 4.6832, "tests_on_radicals": {"with s-like spin": {"all_electron_a_in_HSE06_MHz": -416, "VASP's_error_percent": {"HSE06": 1, "r²SCAN": -5, "PBEsol": 2}}, "with pure p spin": {"all_electron_a_in_HSE06_MHz": -145, "VASP's_error_percent": {"HSE06": 3, "r²SCAN": -15, "PBEsol": 8}}, "VASP's_error_in_b_in_HSE06_percent": -1}}}, "about_the_shells": "No symmetry was imposed on the runs. The approximate point group has those of the crystal's operations that keep the nearby atoms within 0.07 Å (0.2 Å in a flexible network, if its bonds match), and the main spins and their couplings within 15%, in HSE06 or on a mesh if one was run. Spins and tensors are averaged over it, since the supercell and its k-point often have less symmetry than the defect. Where they split like nuclei by more than that, the group found is too low. A shell is the nuclei of one element that lie about as far from the defect's middle and whose principal values match within about 5% of the largest, by symmetry or by chance. Its values are their mean, and its place, neighbours and axis are those of one of them. Only the defect's own atoms, those with the most spin and the most strongly coupled are given, and none that lies nearly as close to the defect's image in the next cell. The values are for one frozen structure, whose spin can be gathered on fewer atoms than ESR finds. A real centre that hops or tunnels between like distortions shows their average, and one on another of the host's sites may differ.", "approximate_point_group": "C1", "shells": [{"nucleus": "¹⁴N", "count": 1, "role": "the defect's own and the one with the most spin in HSE06", "place_Å": "0.57 -0.84 0.17", "neighbours": "1 O at 1.17 Å", "spin_on_each_atom": {"HSE06": 0.712, "DD-PBE0": 0.715, "r²SCAN": 0.702, "PBEsol": 0.672}, "spin_in_its_sphere_in_HSE06": {"s": 0.016, "p": 0.504}, "isotropic_a_MHz": {"HSE06": 21.1, "DD-PBE0": 21.7, "r²SCAN": 36.1, "PBEsol": 10.9}, "core's_part_of_a_in_HSE06_MHz": -43.3, "axial_b_MHz": {"HSE06": 42.6, "DD-PBE0": 42.8, "r²SCAN": 43.0, "PBEsol": 38.6}, "principal_values_in_HSE06_MHz": [106, -23.7, -19.2], "axis_of_b_in_HSE06": "0.06 0.88 0.48", "quadrupole_coupling_eQVzz/h_MHz": {"HSE06": 7.44, "DD-PBE0": 7.51, "r²SCAN": 6.89, "PBEsol": 6.41}, "η_in_HSE06": 0.36}, {"nucleus": "¹¹B", "count": 1, "role": "the defect's own", "place_Å": "-1.43 1.15 0.30", "from_the_nearest_atom_with_the_most_spin_Å": 2.82, "neighbours": "4 O at 1.41 to 1.62 Å", "spin_on_each_atom": {"HSE06": 0.0, "DD-PBE0": 0.0, "r²SCAN": 0.0, "PBEsol": 0.0}, "isotropic_a_MHz": {"HSE06": 0.47, "DD-PBE0": 0.47, "r²SCAN": 0.52, "PBEsol": 0.41}, "core's_part_of_a_in_HSE06_MHz": -0.02, "axial_b_MHz": {"HSE06": 0.96, "DD-PBE0": 0.96, "r²SCAN": 0.95, "PBEsol": 0.92}, "principal_values_in_HSE06_MHz": [2.38, -0.54, -0.44], "axis_of_b_in_HSE06": "0.73 -0.68 0.05", "quadrupole_coupling_eQVzz/h_MHz": {"HSE06": -2.0, "DD-PBE0": -2.02, "r²SCAN": -2.01, "PBEsol": -1.84}, "η_in_HSE06": 0.56}, {"nucleus": "¹⁷O", "count": 1, "place_Å": "0.10 -1.32 1.13", "from_the_nearest_atom_with_the_most_spin_Å": 1.17, "neighbours": "1 N at 1.17 Å and 2 Hf at 2.43 to 2.59 Å", "spin_on_each_atom": {"HSE06": 0.223, "DD-PBE0": 0.222, "r²SCAN": 0.228, "PBEsol": 0.235}, "spin_in_its_sphere_in_HSE06": {"s": 0.002, "p": 0.154}, "isotropic_a_MHz": {"HSE06": -11.4, "DD-PBE0": -12.2, "r²SCAN": -19.5, "PBEsol": 1.56}, "core's_part_of_a_in_HSE06_MHz": 31.3, "axial_b_MHz": {"HSE06": -45.2, "DD-PBE0": -45.4, "r²SCAN": -42.9, "PBEsol": -42.1}, "principal_values_in_HSE06_MHz": [-102, 40.7, 27.0], "axis_of_b_in_HSE06": "0.11 0.85 0.51", "quadrupole_coupling_eQVzz/h_MHz": {"HSE06": 7.49, "DD-PBE0": 7.57, "r²SCAN": 7.36, "PBEsol": 6.36}, "η_in_HSE06": 0.09}, {"nucleus": "¹⁷⁷Hf", "count": 1, "place_Å": "-0.18 -3.64 1.79", "from_the_nearest_atom_with_the_most_spin_Å": 3.32, "neighbours": "8 O at 2.00 to 2.43 Å", "spin_on_each_atom": {"HSE06": 0.014, "DD-PBE0": 0.014, "r²SCAN": 0.016, "PBEsol": 0.02}, "spin_in_its_sphere_in_HSE06": {"s": 0.001, "p": 0.002, "d": 0.01}, "isotropic_a_MHz": {"HSE06": 19.8, "DD-PBE0": 19.5, "r²SCAN": 21.3, "PBEsol": 25.7}, "axial_b_MHz": {"HSE06": 2.71, "DD-PBE0": 2.69, "r²SCAN": 2.78, "PBEsol": 3.34}, "principal_values_in_HSE06_MHz": [25.3, 17.3, 17.0], "axis_of_b_in_HSE06": "0.05 0.98 -0.21"}, {"nucleus": "¹⁷⁷Hf", "count": 1, "place_Å": "-0.19 -0.06 3.37", "from_the_nearest_atom_with_the_most_spin_Å": 3.37, "neighbours": "8 O at 2.06 to 2.59 Å", "spin_on_each_atom": {"HSE06": 0.012, "DD-PBE0": 0.012, "r²SCAN": 0.015, "PBEsol": 0.019}, "spin_in_its_sphere_in_HSE06": {"p": 0.001, "d": 0.008}, "isotropic_a_MHz": {"HSE06": 11.8, "DD-PBE0": 11.6, "r²SCAN": 12.7, "PBEsol": 16.7}, "axial_b_MHz": {"HSE06": 1.69, "DD-PBE0": 1.67, "r²SCAN": 1.78, "PBEsol": 2.17}, "principal_values_in_HSE06_MHz": [15.1, 10.1, 10.0], "axis_of_b_in_HSE06": "-0.10 0.53 0.84"}, {"nucleus": "¹⁷O", "count": 1, "place_Å": "-0.18 -2.15 -2.20", "from_the_nearest_atom_with_the_most_spin_Å": 2.81, "neighbours": "1 Si at 1.63 Å and 2 Hf at 2.10 to 2.39 Å", "spin_on_each_atom": {"HSE06": 0.014, "DD-PBE0": 0.013, "r²SCAN": 0.015, "PBEsol": 0.018}, "spin_in_its_sphere_in_HSE06": {"s": 0.001, "p": 0.01}, "isotropic_a_MHz": {"HSE06": -5.64, "DD-PBE0": -5.63, "r²SCAN": -6.91, "PBEsol": -6.26}, "core's_part_of_a_in_HSE06_MHz": 1.66, "axial_b_MHz": {"HSE06": -2.4, "DD-PBE0": -2.38, "r²SCAN": -2.7, "PBEsol": -2.75}, "principal_values_in_HSE06_MHz": [-10.4, -3.27, -3.23], "axis_of_b_in_HSE06": "0.32 0.45 0.83", "quadrupole_coupling_eQVzz/h_MHz": {"HSE06": -3.02, "DD-PBE0": -3.02, "r²SCAN": -2.79, "PBEsol": -2.69}, "η_in_HSE06": 0.86}, {"nucleus": "¹⁷O", "count": 1, "place_Å": "-0.54 1.14 1.40", "from_the_nearest_atom_with_the_most_spin_Å": 2.58, "neighbours": "1 B at 1.41 Å and 2 Hf at 2.13 to 2.34 Å", "spin_on_each_atom": {"HSE06": 0.011, "DD-PBE0": 0.011, "r²SCAN": 0.013, "PBEsol": 0.015}, "spin_in_its_sphere_in_HSE06": {"p": 0.007}, "isotropic_a_MHz": {"HSE06": -0.04, "DD-PBE0": 0.0, "r²SCAN": -1.28, "PBEsol": 0.01}, "core's_part_of_a_in_HSE06_MHz": 1.2, "axial_b_MHz": {"HSE06": -1.74, "DD-PBE0": -1.72, "r²SCAN": -2.08, "PBEsol": -2.16}, "principal_values_in_HSE06_MHz": [-3.53, 2.05, 1.36], "axis_of_b_in_HSE06": "0.70 -0.13 -0.70", "quadrupole_coupling_eQVzz/h_MHz": {"HSE06": -4.43, "DD-PBE0": -4.45, "r²SCAN": -4.3, "PBEsol": -4.06}, "η_in_HSE06": 0.66}, {"nucleus": "²⁹Si", "count": 1, "place_Å": "3.08 -0.14 1.78", "from_the_nearest_atom_with_the_most_spin_Å": 3.06, "neighbours": "4 O at 1.62 to 1.64 Å", "spin_on_each_atom": {"HSE06": 0.001, "DD-PBE0": 0.001, "r²SCAN": 0.001, "PBEsol": 0.001}, "isotropic_a_MHz": {"HSE06": 0.05, "DD-PBE0": 0.07, "r²SCAN": -0.06, "PBEsol": 0.03}, "axial_b_MHz": {"HSE06": -0.47, "DD-PBE0": -0.47, "r²SCAN": -0.47, "PBEsol": -0.47}, "principal_values_in_HSE06_MHz": [-0.89, 0.55, 0.5], "axis_of_b_in_HSE06": "0.86 0.22 0.47"}], "agreement_between_methods": {"about": "Each is against HSE06. The overlap is 1 − Σ|s − s′|/Σ(|s| + |s′|) over all atoms, and is 1 where their spins are the same. The counts and the mean are over the shells above that have a principal value of 5 MHz or more in HSE06, and the mean is of the changes' sizes, in the principal value whose axis lies nearest to that of HSE06's largest. DD-PBE0 has nearly HSE06's share of exact exchange in this host, so their agreement is little test.", "DD-PBE0": {"overlap_of_the_atoms'_spins": 1.0, "shells_with_the_same_sign_of_a": "5 of 5", "same_strongest_shell": true, "mean_change_in_the_largest_principal_value_percent": 1}, "r²SCAN": {"overlap_of_the_atoms'_spins": 0.98, "shells_with_the_same_sign_of_a": "5 of 5", "same_strongest_shell": true, "mean_change_in_the_largest_principal_value_percent": 10}, "PBEsol": {"overlap_of_the_atoms'_spins": 0.95, "shells_with_the_same_sign_of_a": "4 of 5", "same_strongest_shell": true, "mean_change_in_the_largest_principal_value_percent": 23}}, "host_crystal": {"space_group": "I4_1/amd", "primitive_cell_Å": ["3.2906 3.2906 2.9854", "-3.2906 -3.2906 2.9854", "3.2906 -3.2906 -2.9854"], "supercell_matrix": [[3, 1, 1], [-1, 0, 2], [-2, -3, -2]], "nearest_image_Å": 13.7}, "run_times": ["a rough start in PBEsol or PBEsol+U, an HSE06 relaxation, and the couplings in HSE06 and then in the three other methods, in VASP (180 atoms): 14,144 s on 16 vCPUs (Intel Xeon)."]}